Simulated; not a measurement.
{"formula": "Ba2SnAs2", "space_group": "P2_1/c", "property": "refractive index and optical absorption", "method": {"name": "r²SCAN+rVV10 by independent particles, moved to HSE06's gap, without excitons, local fields, phonons or spin–orbit coupling", "program": "dft", "known_error": "In our tests on 54 crystals with direct gaps over 1.2 eV, it missed the refractive index measured below the gap by 3% on average, while Abbe numbers were about a quarter too high, and absorption near the edge was often only half the measured."}, "notes": ["Coordinates of k are in the reciprocal axes of the conventional cell."], "caution": "The crystal's structure or ground state is in some doubt; see the notes after the results.", "values": {"refractive_index_at_long_wavelengths": 3.48, "electronic_permittivity": 12.1, "refractive_index_at_589_nm": 3.59, "refractive_index_at_589_nm_by_polarisation": {"at 7° from a": 3.26, "along b": 3.46, "nearly perpendicular to the ab plane": 4.0}, "birefringence_at_long_wavelengths": 0.249, "birefringence_at_589_nm": 0.744, "abbe_number": null, "onset_of_direct_absorption_at_1_per_μm_eV": 0.96, "onset_above_band_gap_eV": 0.15, "onset_of_direct_absorption_at_10_per_μm_eV": 1.37, "direct_absorption_at_589_nm_per_μm": 32, "efficiency_of_an_ideal_solar_cell_0.5_μm_thick_by_direct_absorption_percent": 24.1}, "structure": {"cell": {"a": 8.941, "b": 9.79, "c": 7.849, "beta": 105.09}, "sites": [["Ba", "4e", 0.0084, 0.1351, 0.2575], ["Ba", "4e", 0.4569, 0.6584, 0.0883], ["Sn", "4e", 0.3481, 0.0544, 0.9885], ["As", "4e", 0.2203, 0.6134, 0.6629], ["As", "4e", 0.2428, 0.1144, 0.6567]], "relaxed_in": "r²SCAN+rVV10", "starting_structure": "a calculated one from the Open Quantum Materials Database"}, "ground_state": {"method": "r²SCAN+rVV10", "program": "dft", "energy_above_hull_meV_per_atom": 12, "magnetic_order": "none"}, "notes_on_the_results": {"notes": ["Every transition is moved up by 0.20 eV, which makes the least direct gap 0.85 eV, as in HSE06. The band gap in HSE06 is 0.81 eV, and without phonons nothing is absorbed between the two.", "The transition across r²SCAN+rVV10's least direct gap, at a point near k = (0.38, 0, −0.29), is weak: its Kane energy 2|p|²/m is 0.27 eV, as a mean over polarisations. The first transition at that point whose mean Kane energy is 1 eV or more lies 0.87 eV higher.", "Some polarisation reaches 1 per μm at 0.87 eV, and at 1.22 eV all of them do, a spread of 0.36 eV. The first polarisation lies along b and the last at 32° from c, 90° apart.", "Up to 8 eV, the mean ε₂, smoothed by 0.1 eV, has a peak of 11 at 3.6 eV.", "Light of 589 nm lies above the direct gap, so the index there is the real part of a complex one, which we haven't tested and which can change fast with the wavelength. The mean index doesn't rise from 656 nm to 486, where it is 3.85 and 3.26, so it has no Abbe number.", "Sunlight (AM1.5G) offers 53.6 mA/cm² above the band gap of 0.81 eV, of which a film 500 nm thick on a mirror, with no reflection at its front, absorbs 49.6. With only the radiative loss of a perfect absorber with that gap, a film's efficiency would be 24.1%.", "The onsets share the error of HSE06's gap. In our tests on 27 semiconductors to which it gave under 1 eV, HSE06 missed the measured gap by 0.2 eV on average.", "The remaining notes are on the crystal's structure and ground state.", "At its size, the gap in r²SCAN+rVV10 is typically 20 to 40% too narrow, by our tests, and can be under half the real one."]}, "run_times": {"this_property": ["HSE06 single point with band energies (20 atoms, 24 k-points, bands at 9 k-points): 31 s on 32 vCPUs (AMD EPYC).", "r²SCAN+rVV10 single point with independent-particle optics (20 atoms, 60 k-points, 282 bands, k·p interpolation between the k-points): 93 s on 16 vCPUs (AMD EPYC).", "r²SCAN+rVV10 single point with independent-particle optics (20 atoms, 60 k-points, 1 k-point for the optics, 73 empty bands): 35 s on 16 vCPUs (AMD EPYC).", "Together these used 51 vCPU-minutes."]}}